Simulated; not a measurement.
{"formula": "Ca2CuGe6", "space_group": "Amm2", "property": "optical response and colour of a metal", "method": {"name": "r²SCAN", "program": "dft", "known_error": "In our tests on 21 metals, its reflectance near 633 nm missed the measured one by 4 percentage points in the median, but by 19 to 28 in copper, TiN and AuAl₂, and in an earlier test by 38 in VN."}, "notes": ["The spectrum is that of independent particles, without local fields or spin–orbit coupling. The free electrons' damping isn't calculated, but taken as 0.1 eV. The transitions between bands are smeared by 0.1 eV, and their lifetimes, which would smooth peaks and dips, are left out.", "The lowest plasmon is taken as the first energy at which ε₁ rises through zero with an ε₂ under 2, or under 5 if that zero is sharp. The strongest peak of energy loss can lie far higher. Over 8 eV ε₁ often grazes zero, so the plasmon can be many eV wide, and another zero could have counted. Its energy hasn't been tested against measurement."], "structure": {"cell": {"a": 4.122, "b": 3.988, "c": 22.309}, "sites": [["Ca", "2a", 0, 0, 0], ["Ca", "2a", 0, 0, 0.333], ["Cu", "2b", 0.5, 0, 0.5557], ["Ge", "2a", 0, 0, 0.6144], ["Ge", "2a", 0, 0, 0.7253], ["Ge", "2b", 0.5, 0, 0.1156], ["Ge", "2b", 0.5, 0, 0.2264], ["Ge", "2b", 0.5, 0, 0.4494], ["Ge", "2b", 0.5, 0, 0.8836]], "relaxed_in": "r²SCAN", "starting_structure": "a calculated one from the Alexandria database"}, "values": {"unscreened_plasma_energy_of_free_electrons_eV": 5.09, "least_unscreened_plasma_energy_over_polarisations_eV": 1.58, "polarisation_of_plasmon_and_onset": "along a", "lowest_plasmon_eV": 15.0, "interband_onset_eV": null, "reflectance_percent": {"450 nm": 57, "550 nm": 62, "633 nm": 63, "650 nm": 64}, "permittivity_at_633_nm": {"ε1": -3.5, "ε2": 14}, "interband_ε2": {"0.5 eV": 68, "0.75 eV": 39, "1 eV": 26, "1.25 eV": 27, "1.5 eV": 22, "2 eV": 14, "3 eV": 13, "5 eV": 7.4}, "plasmonic_quality_−ε1/ε2_at_633_nm": 0.24, "colour_CIELAB": {"L*": 83, "a*": 0, "b*": 4, "C*": 4}, "sunlight_absorbed_by_an_opaque_piece_percent": 35, "daylight_through_a_10_nm_film_percent": 24, "width_of_hyperbolic_range_eV": 0.29, "absorption_of_a_small_sphere_in_water_um2_per_um3": {"400 to 700 nm": 16, "700 to 1350 nm": 3.1}, "mean_interband_ε2_from_800_to_2500_nm": 34}, "ground_state": {"method": "r²SCAN", "program": "dft", "energy_above_hull_meV_per_atom": 113, "magnetic_order": "none"}, "notes_on_the_results": {"notes": ["A reflectance is a flat surface's at normal incidence, and the colour is that of its mirror reflection in daylight. They and ε are means over polarisations. The film is free-standing, and the sunlight is AM1.5G. The sphere is far smaller than the wavelength, and a value for a range is a mean over photon energy.", "The crystal is so anisotropic that the film is calculated from the whole tensor of ε, and not from its mean. The film's value is the daylight that passes through flat grains which are much wider than the wavelength, averaged over all their orientations, for unpolarised light that falls face on. A single crystal 10 nm thick would pass 20 to 30%, depending on its orientation. A film whose grains are far smaller than its thickness would pass 24%, by Bruggeman's effective medium. We haven't tested either model of the grains against a measured film, and grains of a size between them can give a value outside both.", "The free electrons' plasma energy is 5.09 eV (6.3 along a, 5.9 along b and 1.6 along c). The plasmon is given for light polarised along a, where the crystal conducts best. With the transitions between bands, the lowest plasmon lies at 15.00 eV, where that polarisation's ε₁ rises through zero and ε₂, with the free electrons' part, is 0.32.", "For light polarised along a, the ε₂ of the transitions between bands is already over 1 at 0.3 eV, the lowest energy that is looked at, so no onset is given. A clear window, in which it stays under 1 just above the plasmon, is looked for only where the plasmon lies under 5 eV.", "At 633 nm, by axis, ε is −18 + 12i along a, −9.3 + 14i along b and 17 + 17i along c. Depending on the polarisation, it reflects 79% along a, 64% along b and 47% along c, a contrast of 32 points.", "The absorption of a small sphere of it in water has no strong, clear peak between 0.5 and 5 eV, but rises to 71 μm² per μm³ by 5 eV. The sphere's plasmon needs ε₁ near −3.5 and a small ε₂.", "From 0.79 eV to 1.08 eV the crystal is hyperbolic: ε₁ is negative for one polarisation and positive for another, and in both larger in size than ε₂. The loss matters least at 0.94 eV, where ε is −50 + 32i along a, −45 + 49i along b and 17 + 11i along c. Its lower end is set by the positive ε₁, and just beyond it ε is 13 + 13i along c. Its upper end is set by the negative ε₁, and just beyond it ε is −30 + 31i along a."]}, "run_times": {"this_property": ["r²SCAN single point with independent-particle optics (9 atoms, 432 k-points, 126 bands, k·p interpolation between the k-points): 2.3 min on 4 vCPUs (AMD EPYC)."]}}